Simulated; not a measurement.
{"formula": "V4O7F5", "space_group": "P1", "property": "orbital make-up of the electronic states", "method": {"name": "r²SCAN+U (U = 1 eV on V), with Löwdin's projections of the states", "program": "our DFT code", "known_error": "In our tests on eleven compounds of Cr to Ni, VASP's U, which acts on other orbitals than our DFT code's, gave the d states 1 to 9 points more of the valence edge, in one made the lowest empty state another band's, and moved the d states' centre up by up to 0.4 eV and the anion's p down by up to 0.6 in the five where those were compared, while another choice of orbitals often changes a share by 10 to 60% of itself."}, "notes": ["Our DFT code projects the states on free atoms' orbitals, made orthogonal by Löwdin's method, and our own script averages over energy, so counts and shares are approximate.", "A shell's centre is the mean energy of the middle 80% of its filled states, over all its element's atoms, and its marks are the means around their 10% and 90% points. Its count includes its share of the bonds, so a formally empty shell has one too.", "What a shell has below the lowest energy that is counted, as in the 2s bands of N, O and F, is left out, so its count can be short.", "Energies are from the valence-band top, and states are counted down to −12 eV. A shell may have gaps between its marks, so its centre is a mean and needn't be a level. Weight in a distant band can pull a mark far out, and the centre too.", "The U lowers the filled states of the shell that it acts on and raises the empty ones, so these figures depend on its size.", "The shares of the highest filled and the lowest empty state are means over any states that are degenerate with them. Those within 0.3 eV can differ, since a flatter band nearby can outweigh that state.", "The rest of the states lies in shells that aren't named, such as most elements' outer s, or in no orbital, as between the atoms. Most metals' empty p shells aren't projected on, so their neighbours' counts and shares take in part of that weight.", "The remaining notes are on the crystal's structure and ground state.", "r²SCAN+U can choose the wrong magnetic order, or give one to a crystal that really has none.", "A U can give moments to a compound with one d electron that really has none, as it does the metal SrVO₃, and VO₂, whose ions really pair."], "caution": "The crystal's structure or ground state is in some doubt; see the notes after the results.", "structure": {"cell": {"a": 5.186, "b": 5.2, "c": 8.892, "alpha": 105.43, "beta": 90.92, "gamma": 119.62}, "sites": [["V", "1a", 0, 0, 0], ["V", "1a", 0.1694, 0.4792, 0.7597], ["V", "1a", 0.4871, 0.9895, 0.4956], ["V", "1a", 0.7583, 0.4908, 0.2599], ["O", "1a", 0.1111, 0.7479, 0.9415], ["O", "1a", 0.1046, 0.7447, 0.3668], ["O", "1a", 0.1527, 0.232, 0.8924], ["O", "1a", 0.6039, 0.7534, 0.4329], ["O", "1a", 0.6355, 0.2365, 0.3873], ["O", "1a", 0.8116, 0.2662, 0.6783], ["O", "1a", 0.8042, 0.2651, 0.1125], ["F", "1a", 0.2792, 0.7938, 0.6567], ["F", "1a", 0.2887, 0.2522, 0.1841], ["F", "1a", 0.3189, 0.2859, 0.609], ["F", "1a", 0.6209, 0.7589, 0.8707], ["F", "1a", 0.7494, 0.7547, 0.1523]], "relaxed_in": "r²SCAN+U (U = 1 eV on V)", "starting_structure": "a calculated one from the Materials Project"}, "values": {"filled_shells": {"V 3d": {"electrons_per_atom": 2.8, "centre_eV": -4.57, "lower_mark_eV": -6.3, "upper_mark_eV": -1.7}, "O 2p": {"electrons_per_atom": 4.6, "centre_eV": -3.65, "lower_mark_eV": -5.8, "upper_mark_eV": -1.7}, "F 2p": {"electrons_per_atom": 5.6, "centre_eV": -4.51, "lower_mark_eV": -6.4, "upper_mark_eV": -2.8}}, "shares_within_0.3_eV_of_the_valence_band_top_percent": {"V 3d": 74, "O 2p": 14, "F 2p": 11, "the rest": 2}, "shares_within_0.3_eV_of_the_conduction_band_bottom_percent": {"V 3d": 84, "O 2p": 12, "F 2p": 3, "the rest": 1}, "shares_of_the_highest_filled_state_percent": {"V 3d": 72, "O 2p": 15, "F 2p": 11, "the rest": 2}, "shares_of_the_lowest_empty_state_percent": {"V 3d": 86, "O 2p": 10, "F 2p": 3, "the rest": 1}}, "ground_state": {"method": "r²SCAN+U", "program": "our DFT code", "energy_above_hull_meV_per_atom": 11, "magnetic_order": "antiferromagnetic"}, "notes_on_the_results": {"notes": ["The remaining notes are on the crystal's structure and ground state.", "Started from a learned potential's guess instead, DFT relaxes the crystal into another form, with space group P1 and 12.17 Å³ per atom, which is 5 meV per atom lower.", "The electrons with a U may settle in several states, and this is the lowest that a search found in this cell."]}, "run_times": {"this_property": ["Our DFT code, r²SCAN+U single point with density of states (32 atoms, 96 k-points, 539-point k-mesh for the density of states, spin-polarised): 5.3 min on 16 vCPUs (AMD EPYC)."]}}